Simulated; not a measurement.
{"material": "amorphous Ge₃₄S₆₆", "family": "selector and phase-change alloys", "design": {"base": "S", "second": "Ge", "second_percent": 34, "third": null, "third_percent": 0, "fourth": null, "fourth_percent": 0}, "nominal_atomic_percent": {"Ge": 34.0, "S": 66.0}, "method": "One cell of this glass, which learned potentials quenched from the melt and DFT then relaxed. One cell's values scatter about the glass's. The melts were cooled under a load, which was chosen to bring six trial glasses near their measured densities. So fast a quench leaves more disorder than a real glass has, and the composition may really crystallise or unmix. VASP then calculated the cells in r²SCAN+rVV10 at one k-point, without spin. A cell counts as relaxed if no force is over 0.15 eV/Å. A learned potential proposes how the ions follow a strain or a field, and directions in which it slides are pinned. That can leave one cell's modulus a fifth too high. The moduli are Voigt's averages, an upper bound. Neighbours are counted within 0.4 Å of the sum of their covalent radii but not across four-membered rings, and their means are over the atoms. The mean bond length averages each kind of bond's median. The formation energy is from the elements' crystals and molecules, whose runs had their own cutoff and k-meshes, with no correction. The electrons' responses are plain r²SCAN's. The spectrum is of independent electrons on a finer mesh, with the empty bands raised by HSE06's shift. Tauc's line is fitted where α is 100,000 to 400,000 per cm. The index is at 1550 nm, from that spectrum alone. The index leaves out the defects' absorption, below the Tauc gap or under 0.25 eV in r²SCAN. A nearly gapless cell's index can be a fifth from the others'.", "check_against_measurements": {"summary": "Against measurements on chalcogenide films and glasses, this method's mean error, and its root-mean-square error in a change, were: density 3% low and 4% (32 cases, and 1 with no value); Young's modulus 14% low and 20% (32 cases); index 7% high and 11% (18 cases); dielectric constant κ 4% high and 24% (8 cases, and 2 with no value); Tauc gap 22% low and 29% (27 cases). Over amorphous materials of all sorts, they were 1% high and 2% for 50 bond lengths, and 1% high and 13% for 53 coordination numbers. Between like materials the Tauc gap did no better than predicting no change. There were too few cases to judge dielectric constant κ. No formation energy or thermal conductivity was compared.", "properties": {"density": {"bar": "met", "least_change_taken_as_resolved": "10%"}, "Young's modulus": {"bar": "missed, with an error in a change of 20%, against a bar of 13% and 44% for predicting no change", "least_change_taken_as_resolved": "22%"}, "refractive index": {"bar": "missed, with an error in a change of 11%, against a bar of 3.5% and 22% for predicting no change", "least_change_taken_as_resolved": "13%"}, "mean bond length": {"bar": "missed, with an error in a change of 2.7% among films, against a bar of 2% and 22% for predicting no change", "least_change_taken_as_resolved": "4%"}, "mean coordination number": {"bar": "missed, with an error in a change of 13% (15% among films), against a bar of 10% and 69% for predicting no change", "least_change_taken_as_resolved": "17%"}}, "failed": {"Tauc gap, between like materials": "an error in a change of 29%, against a bar of 9% and 24% for predicting no change"}}, "atoms_in_the_cell": {"Ge": 34, "S": 66}, "density_g_per_cm3": 2.691, "youngs_modulus_gpa": 14.577, "mean_coordination": 2.66, "mean_bond_length_angstrom": 2.235, "formation_energy_ev_per_atom": -0.291, "static_dielectric_constant": 7.057, "refractive_index": 2.065, "tauc_gap_ev": 2.511, "bulk_modulus_gpa": 10.507, "shear_modulus_gpa": 5.744, "electronic_dielectric_constant": 4.256, "hse06_gap_between_levels_at_gamma_ev": 2.259, "failures": [], "structure_from_the_learned_potential": {"cubic_cell_side_angstrom": 14.112, "positions_angstrom": {"Ge": [[10.425, 11.146, 11.732], [11.073, 11.256, 1.087], [9.558, 13.482, 3.433], [12.539, 2.972, 13.316], [13.885, 10.674, 0.923], [5.944, 9.336, 4.795], [6.36, 9.873, 8.091], [5.612, 8.165, 12.145], [3.97, 10.541, 10.241], [6.909, 6.045, 0.248], [0.339, 4.741, 1.185], [1.997, 2.182, 7.224], [0.591, 13.849, 5.281], [5.117, 11.354, 1.793], [12.106, 6.817, 5.62], [10.298, 2.196, 0.846], [8.494, 8.334, 12.424], [12.635, 12.373, 9.395], [1.623, 3.414, 12.525], [1.16, 5.695, 7.071], [2.034, 12.697, 2.425], [9.835, 11.106, 8.393], [6.963, 0.102, 1.922], [11.277, 13.378, 6.371], [2.564, 11.398, 13.4], [3.543, 8.539, 7.215], [7.217, 3.532, 1.497], [0.759, 11.136, 7.138], [8.952, 7.85, 6.566], [0.69, 6.062, 3.706], [7.484, 2.51, 7.667], [4.748, 1.68, 7.685], [9.714, 4.516, 6.398], [3.761, 4.976, 11.125]], "S": [[0.037, 1.614, 6.373], [6.585, 0.473, 7.378], [4.925, 6.846, 13.782], [4.081, 12.527, 3.349], [9.152, 6.093, 7.883], [9.248, 0.168, 1.237], [12.779, 12.623, 0.79], [13.622, 4.263, 3.195], [10.879, 8.68, 5.894], [9.442, 12.071, 6.446], [10.821, 3.027, 7.663], [1.504, 6.58, 1.709], [13.036, 5.704, 7.314], [6.294, 11.023, 6.206], [3.637, 8.57, 11.197], [8.831, 7.186, 0.197], [2.991, 0.85, 8.736], [1.712, 7.627, 8.046], [2.218, 12.617, 5.977], [9.06, 12.106, 10.208], [12.438, 1.848, 1.181], [7.388, 7.6, 5.019], [1.717, 4.045, 8.457], [3.793, 8.692, 4.993], [7.236, 7.083, 11.027], [11.515, 0.002, 8.443], [13.598, 7.812, 4.348], [10.722, 5.351, 4.624], [3.706, 2.286, 5.798], [3.192, 10.587, 8.121], [10.178, 11.382, 3.143], [13.929, 2.265, 11.757], [10.453, 8.905, 11.498], [5.457, 7.845, 8.12], [9.31, 3.496, 2.3], [6.483, 5.422, 2.356], [11.908, 10.411, 8.556], [12.127, 9.302, 1.09], [10.365, 2.677, 12.793], [7.399, 13.539, 3.976], [9.441, 11.499, 13.693], [7.946, 3.4, 5.673], [6.073, 11.141, 9.851], [1.678, 5.542, 11.958], [0.794, 10.087, 13.154], [6.253, 12.755, 0.444], [3.544, 2.756, 11.723], [0.618, 12.603, 8.98], [7.175, 4.014, 13.451], [6.511, 9.85, 2.706], [3.919, 10.074, 0.452], [2.154, 13.333, 0.285], [13.009, 12.314, 5.467], [12.318, 12.305, 11.603], [12.829, 5.122, 13.817], [5.759, 1.932, 1.995], [9.27, 2.769, 9.0], [8.537, 9.191, 8.416], [2.25, 5.452, 5.168], [6.888, 9.823, 12.907], [10.698, 0.758, 4.758], [0.966, 0.372, 3.19], [3.269, 12.246, 11.45], [1.652, 3.061, 0.617], [5.731, 3.447, 8.657], [1.054, 10.712, 2.746]]}}, "structure_relaxed_by_dft": {"cubic_cell_side_angstrom": 14.145, "positions_angstrom": {"Ge": [[10.413, 11.276, 12.015], [11.125, 11.133, 1.377], [10.179, 13.805, 2.948], [12.509, 3.098, 13.09], [13.921, 10.556, 0.972], [5.996, 9.484, 4.88], [6.424, 9.878, 8.201], [5.691, 8.235, 12.347], [3.982, 10.502, 10.349], [7.018, 6.16, 0.444], [0.402, 4.575, 1.134], [1.949, 2.099, 7.198], [0.446, 13.796, 5.365], [5.096, 11.523, 1.873], [12.17, 6.793, 5.592], [10.016, 2.179, 0.241], [8.569, 8.434, 12.615], [12.611, 12.475, 9.61], [1.664, 3.293, 12.473], [1.229, 5.625, 7.036], [1.946, 12.657, 2.512], [9.812, 11.237, 8.623], [7.129, 0.265, 1.496], [11.197, 13.501, 6.555], [2.568, 11.352, 13.532], [3.581, 8.566, 7.29], [7.192, 3.513, 1.513], [0.571, 11.16, 7.296], [9.063, 7.955, 6.636], [0.708, 5.921, 3.666], [7.479, 2.485, 7.468], [4.729, 1.6, 7.517], [9.708, 4.57, 6.341], [4.121, 4.733, 11.465]], "S": [[14.087, 1.565, 6.45], [6.588, 0.45, 7.097], [5.032, 7.023, 14.081], [3.992, 12.625, 3.447], [9.097, 6.119, 7.86], [8.473, 0.682, 13.855], [12.827, 12.492, 0.875], [13.67, 4.113, 3.145], [11.066, 8.703, 6.048], [9.376, 12.163, 6.681], [10.798, 3.108, 7.661], [1.629, 6.377, 1.702], [13.127, 5.553, 7.196], [6.269, 11.109, 6.373], [3.72, 8.529, 11.33], [8.934, 7.32, 0.373], [3.021, 0.779, 8.677], [1.742, 7.572, 8.028], [2.074, 12.545, 6.057], [9.02, 12.187, 10.468], [12.161, 1.666, 0.642], [7.518, 7.805, 5.037], [1.794, 3.986, 8.432], [3.857, 8.75, 5.071], [7.315, 7.137, 11.241], [11.485, 0.048, 8.671], [13.657, 7.712, 4.251], [10.711, 5.428, 4.563], [3.577, 2.155, 5.675], [3.121, 10.563, 8.262], [10.311, 11.457, 3.36], [13.954, 2.422, 11.526], [10.503, 9.042, 11.675], [5.501, 7.857, 8.198], [9.33, 3.172, 2.104], [6.672, 5.433, 2.527], [11.88, 10.502, 8.793], [12.192, 9.165, 1.159], [10.387, 3.283, 12.45], [7.875, 13.877, 3.46], [9.476, 11.516, 14.021], [7.977, 3.454, 5.521], [6.079, 11.14, 9.966], [2.015, 5.445, 12.08], [0.837, 9.991, 13.236], [6.025, 12.828, 0.353], [3.587, 2.514, 11.729], [0.573, 12.631, 9.159], [7.165, 4.202, 13.523], [6.568, 10.096, 2.831], [3.924, 10.098, 0.621], [2.043, 13.282, 0.356], [12.929, 12.281, 5.733], [12.316, 12.427, 11.831], [13.034, 5.168, 13.786], [5.686, 1.953, 1.858], [9.181, 2.827, 8.894], [8.602, 9.22, 8.542], [2.303, 5.39, 5.126], [6.958, 9.93, 13.052], [10.802, 0.805, 4.998], [0.755, 0.251, 3.25], [3.303, 12.206, 11.587], [1.587, 2.818, 0.525], [5.706, 3.394, 8.466], [1.068, 10.62, 2.809]]}}, "run_times": ["melt and quench on a learned NEP in LAMMPS, and an anneal on PET-MAD-S 1.6, 6 runs (100 atoms): 1,527 to 1,559 s each on 4 vCPUs (AMD EPYC).", "r²SCAN+rVV10 relaxation in VASP, 6 runs (100 atoms): 281 to 1,225 s each on 16 vCPUs (AMD EPYC, Intel Xeon).", "r²SCAN response to a field in VASP, 4 runs (100 atoms): 1,811 to 2,514 s each on 16 vCPUs (AMD EPYC, Intel Xeon).", "r²SCAN+rVV10 force constants in VASP, 4 runs (100 atoms): 588 to 838 s each on 16 vCPUs (AMD EPYC, Intel Xeon).", "r²SCAN+rVV10 elastic constants in VASP, 6 runs (100 atoms): 612 to 1,192 s each on 16 vCPUs (AMD EPYC, Intel Xeon).", "HSE06 levels in VASP, 4 runs (100 atoms): 140 to 203 s each on 16 vCPUs (AMD EPYC, Intel Xeon).", "r²SCAN optical spectrum in VASP, 4 runs (100 atoms): 380 to 779 s each on 16 vCPUs (AMD EPYC, Intel Xeon)."]}